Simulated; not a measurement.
{"formula": "HfZn2", "space_group": "Fd-3m", "property": "sound speeds, the Debye temperature, and rough estimates of the thermal conductivity", "method": {"name": "Christoffel's equation for sound, starting from the crystal as relaxed in r²SCAN", "program": "VASP 6.6.1", "run_in": "r²SCAN", "by_quantity": ["Debye temperature, longitudinal speed of sound, transverse speed of sound: r²SCAN, from the elastic constants"], "in_general": "The elastic constants, from strained cells in the ground state's own method, give the speeds and the Debye temperature. Cahill's model gives the conductivity of a glass, and Slack's formula a rough one for the crystal, with no scattering calculated and the anharmonicity guessed from Poisson's ratio. In our test on 51 measured crystals, with r²SCAN's elastic constants, Slack's was typically off by a factor of 2.6, either way. The ground state's own program gives the stresses. Our own scripts fit the elastic constants to them, and apply the published formulas."}, "values": {"longitudinal_sound_speed_of_a_polycrystal_in_km/s": 4.62, "shear_sound_speed_of_a_polycrystal_in_km/s": 2.69, "Debye_mean_of_the_sound_speeds_in_km/s": 2.99, "highest_sound_speed_in_any_direction_in_km/s": 4.66, "lowest_sound_speed_in_any_direction_in_km/s": 2.62, "acoustic_impedance_of_a_polycrystal_in_MRayl": 49.1, "Debye_temperature_from_the_elastic_constants_in_K": 352, "least_lattice_thermal_conductivity_at_300_K_by_Cahill's_model_in_W/(m_K)": 0.8, "lattice_thermal_conductivity_at_300_K_by_Slack's_formula_in_W/(m_K)": null}, "structure": {"origin_choice": 2, "cell": {"a": 7.282}, "sites": [["Hf", "8a", 0.125, 0.125, 0.125], ["Zn", "16d", 0.5, 0.5, 0.5]], "relaxed_in": "r²SCAN", "starting_structure": "a measured one from the Crystallography Open Database"}, "notes_on_the_results": {"notes": ["Sound, from the elastic constants by VASP's r²SCAN: in a polycrystal 4.62 km/s lengthwise and 2.69 in shear, from a bulk modulus of 124 GPa, a shear modulus of 77.2 GPa and a density of 10.64 g/cm³. Its acoustic impedance is 49.1 MRayl.", "The three waves' speeds in km/s are 4.56, 2.75 and 2.75 along a. Over all directions they range from 2.62 to 4.66.", "Debye temperature: 352 K, from a mean speed of 2.99 km/s, which is over the single crystal's directions and weights the slowest waves most.", "Cahill's model gives 0.80 W/(m K) at 300 K for the conductivity that its lattice would have as a glass, which is roughly the least that it could have.", "In r²SCAN it is a metal, whose electrons carry and scatter heat, so Slack's estimate is left out."]}, "run_times": {"this_calculation": ["The learned potential PET-OMat, finite-difference Hessian to precondition DFT's relaxation, 3 runs (6 atoms): 1 to 11 s each on 4 vCPUs (AMD EPYC), summing to 23 s.", "VASP, r²SCAN relaxation in a fixed cell for the elastic constants, 2 runs (6 atoms, 13×13×13 k-mesh, spin-polarised, 2 steps): 12 to 18 min each on 32 vCPUs (AMD EPYC).", "VASP, r²SCAN relaxation in a fixed cell for the elastic constants (6 atoms, 13×13×13 k-mesh, spin-polarised, 1 step): 4.2 min on 16 vCPUs (Intel Xeon).", "Together these used 17 vCPU-hours."]}}